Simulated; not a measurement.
{"formula": "KLiSn", "space_group": "I4/mmm", "property": "relaxed structure and formation energy", "method": {"name": "r²SCAN", "program": "dft", "known_error": "On alloys and other crystals with few anions or none in our tests, it missed measured formation enthalpies by 0.05 eV per atom and volumes by 1.5% on average. Its competing phases and elements may have used any of our builds. Put on one zero, their energies agreed within 0.13 meV per atom in nine of ten, but about one magnetic run in fifty ended in another state."}, "notes": ["A learned potential took the relaxation's first steps, and DFT finished it. No distortion of lower symmetry was looked for, except any that an order of spins or orbitals brings, so the crystal may be unstable against one.", "The values with spin–orbit coupling rest on a further run, with no atom moved. All the others leave it out.", "The hull is built from a list of measured and predicted phases of these elements, in the same method. Most of those were relaxed by a learned potential and then loosely by DFT, which in a few left the potential's cell as it was.", "The states at the Fermi level are averaged over about 0.1 eV.", "The formation energy is relative to bcc K, bcc Li and grey Sn.", "Our list of phases has no other structure of this formula, so none was compared.", "r²SCAN puts grey tin, the reference for Sn, about 0.1 eV per atom too far below white tin, the metal (against the real difference in Mehl et al., arXiv:2010.07168). So a metal's formation energy can be about 0.1 eV too high for each Sn atom, as our fit to measured intermetallics also finds, with a wide scatter. That changes its energy above the hull only where elemental Sn is a competing phase."], "values": {"formation_energy_eV_per_atom": -0.348, "energy_above_hull_meV_per_atom": 10, "cohesive_energy_eV_per_atom": 2.24, "band_gap_eV": 0.0, "states_at_fermi_level_per_eV_per_atom": 0.22, "unenhanced_sommerfeld_coefficient_mJ_per_K2_per_mol_of_atoms": 0.53, "density_g_per_cm3": 2.78, "volume_Å3_per_atom": 32.83, "magnetic_order": "none", "formation_energy_with_spin_orbit_eV_per_atom": -0.351, "band_gap_with_spin_orbit_eV": 0.0, "states_at_fermi_level_with_spin_orbit_per_eV_per_atom": 0.23, "dimensions_of_bonding": 3, "is_polar": false, "nearest_neighbours_Å": {"Sn–Sn": 2.85, "Li–Sn": 2.88, "K–Sn": 3.68}, "neighbours": {"K": "5 Sn (1 at 3.68 and 4 at 3.79 Å), 4 Li at 3.74 Å and 4 K at 4.23 Å", "Li": "4 Sn at 2.88 Å, 4 Li at 3.53 Å and 4 K at 3.74 Å", "Sn": "1 Sn at 2.85 Å, 4 Li at 2.88 Å and 5 K (1 at 3.68 and 4 at 3.79 Å)"}, "lowest_mixture_of_other_formulas": [{"formula": "KSn", "space_group": "I4_1/acd", "share_of_atoms": 0.444, "formation_energy_eV_per_atom": -0.374, "structure_is_from": "the Materials Project"}, {"formula": "Li3Sn", "space_group": "R-3m", "share_of_atoms": 0.444, "formation_energy_eV_per_atom": -0.432, "structure_is_from": "our own calculations"}, {"formula": "K", "share_of_atoms": 0.111}], "energy_above_that_mixture_meV_per_atom": 10}, "structure": {"cell": {"a": 4.995, "c": 15.791}, "sites": [["K", "4e", 0, 0, 0.1766], ["Li", "4c", 0, 0.5, 0], ["Sn", "4e", 0, 0, 0.4098]], "relaxed_in": "r²SCAN", "before_relaxation": {"source": "a calculated one from the Alexandria database", "space_group": "I4/mmm", "cell": {"a": 4.987, "c": 15.853}, "sites": [["K", "4e", 0, 0, 0.1753], ["Li", "4c", 0, 0.5, 0], ["Sn", "4e", 0, 0, 0.409]]}}, "notes_on_the_results": {"notes": ["The relaxed crystal is itself among the listed phases, one from Alexandria.", "No moments survive from a start with parallel spins.", "Its electrons could fill whole bands, but these overlap the next by at least 1.98 eV."]}, "run_times": {"relaxation_and_ground_state": ["The learned potential PET-MAD, first guess at the structure, which DFT may not use (6 atoms): 12 s on 4 vCPUs (Intel Xeon).", "r²SCAN single point, 4 runs (6 atoms): from 4 s (147 k-points, light settings) to 15 s (512 k-points) on 4 vCPUs (Intel Xeon), summing to 41 s.", "r²SCAN relaxation (6 atoms, 243 k-points, 4 steps): 11 s on 4 vCPUs (Intel Xeon 6975P-C).", "r²SCAN single point with band energies (6 atoms, 243 k-points, bands at 127 k-points): 7 s on 4 vCPUs (AMD EPYC 9R45).", "r²SCAN single point with density of states (6 atoms, 147 k-points, 1,176-point k-mesh for the density of states): 8 s on 4 vCPUs (AMD EPYC 9R45).", "r²SCAN+SOC single point with density of states (6 atoms, 147 k-points, 1,176-point k-mesh for the density of states): 16 s on 16 vCPUs (AMD EPYC).", "Together these used 9.5 vCPU-minutes."]}}